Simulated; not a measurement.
{"reaction": "SiH2Cl2 + NH3 → SiHCl2(NH2) + H2", "what": "Exchange of H in dichlorosilane (DCS) with NH3, in the gas", "ligands": {"NH2": "amido"}, "about": "Each species is calculated as one uncharged molecule in vacuum, in its lowest form found, whatever its form in a real solid, liquid or vapour. Molecules are chosen to fill series, and some have never been made.", "series": ["Exchange of H in SiH2Z2 with NH3, in the gas", "Exchange of H in SiH2Cl2 with a co-reactant, in the gas"], "method": {"program": "The DFT code, in Gaussian basis sets, with all electrons and scalar relativity (X2C).", "structures": "Shapes, conformers and spins were searched with the learned potential OrbMol-v2. The lowest few of each spin were then relaxed in PBE0-D3(BJ), which also gave the harmonic vibrations. That used x2c-TZVPPall on C and H, and the energies' basis on other atoms.", "energies": "Single points on those structures, each with a search for lower electronic states, in x2c-TZVPPall (quadruple zeta from K on) with added diffuse functions, and with no counterpoise correction. Open shells are unrestricted, and so is a singlet where that lowers it. Each species has the spin that is lowest in ωB97M-V, which is the main method. ωB97M(2) is a double hybrid.", "CCSD(T)": "On restricted Hartree–Fock orbitals, in x2c-TZVPPall, plus MP2's change on going to x2c-QZVPPall with added diffuse functions. Hf to Hg instead have cc-pwCVTZ-PP and cc-pwCVQZ-PP, with core potentials. The valence is correlated, with any shells just under it, and the rest is frozen. It isn't extrapolated to a complete basis.", "thermal_terms": "An ideal gas at 1 bar, of rigid rotors with PBE0-D3(BJ)'s unscaled harmonic vibrations. The entropy of modes under about 100 cm⁻¹ is damped by Grimme's formula. Only one conformer counts, so entropies and free energies of floppy molecules are rough. All the methods share these terms, and the spin–orbit shift.", "charges_and_bond_orders": "Intrinsic charges and spin populations come from the DFT code's own form of intrinsic atomic orbitals, and bond orders are Wiberg–Mayer indices in similar orbitals.", "spin_orbit_coupling": "Only degenerate radicals' first-order lowering is counted, from their PBE0 orbitals, or for a free atom from the DFT code's built-in PBE atom."}, "check_against_measurements": "On 30 measured exchange enthalpies (nearly all the mean, per ligand, of replacing all of a centre's halides, methyls or hydrides with HF or water), ωB97M-V is off by a mean of 5 kJ/mol (11%), and passes the marks that were set beforehand. Its changes between like molecules are 19% off, and 58 of the 58 clear ones have the right sign. The other methods' mean errors are PBE0-D3(BJ) 15% on 32, r²SCAN-D4 10% on 32, ωB97M(2) 9.7%, CCSD(T) 7.6%. Cases that the two ωB97M functionals were probably fitted to don't count for those.", "check_of_the_search": "Of 139 random reactions that were searched again, with 2.5 times the effort and other random starts, 0 of 263 species and 2 of 32 saddles came out over 4 kJ/mol lower. The largest fall in a barrier was 41 kJ/mol (13%). The reaction enthalpies moved by a mean of 0.1 kJ/mol (0.04%). That leaves out 1 whose repeat hadn't ended.", "products_less_reactants": {"enthalpy_at_298_K_kJ_per_mol": {"ωB97M-V": -60.0, "PBE0-D3(BJ)": -55.1, "r²SCAN-D4": -62.7, "ωB97M(2)": -58.8, "CCSD(T)": -59.3}, "agreement": "The 5 values agree on its sign. They span 8 kJ/mol, or 13% of ωB97M-V's.", "its_parts_kJ_per_mol": {"ωB97M-V electronic energy": -46.6, "spin–orbit shift": 0.0, "PBE0-D3(BJ) zero-point energy": -16.9, "heating to 298 K": 3.4}, "PBE0-D3(BJ)_entropy_at_298_K_J_per_mol_K": -15, "ωB97M-V_Gibbs_energy_at_1_bar_kJ_per_mol": {"298 K": -56, "500 K": -54, "700 K": -53}, "D3(BJ)_dispersion's_part_of_PBE0's_value_kJ_per_mol": -4.2}, "barrier": {"path": "One step, in the reactant's spin, in which one molecule of the co-reactant binds to the centre, and passes a hydrogen to the leaving ligand's donor atom. No other mechanism was searched, and one may be faster. Any complex of the two reactants isn't calculated here. Where a Lewis acid meets a base such as NH3 or H2O, the barrier from their complex can be higher by 100 kJ/mol or more.", "search": "It's the lowest found in 16 tries with the learned potential OrbMol-v2, refined in PBE0-D3(BJ). It was followed downhill to both sides in PBE0-D3(BJ) too.", "check_against_measurements": "This kind of step is unchecked, as the check had no such case. A check on 9 measured activation energies (of β-hydride elimination from alkyls of B, Al and Ga, and of the decay of SiH4, Si2H6 and GeH4) missed its marks, as only 5 gave a saddle in PBE0. With ωB97M-V added for such saddles, 9 of the same cases give one, and ωB97M-V is off by a mean of 10 kJ/mol (6.3%), and most on Si2H6, whose saddle lies under its products. Its changes between like molecules are 83% off, and too few are clear for a verdict.", "from_the_separate_reactants_to_the_saddle_without_tunnelling": {"enthalpy_at_298_K_kJ_per_mol": {"ωB97M-V": 144.6, "PBE0-D3(BJ)": 129.1, "r²SCAN-D4": 127.3, "ωB97M(2)": 151.5, "CCSD(T)": 154.7}, "agreement": "The 5 values agree on its sign. They span 27 kJ/mol, or 19% of ωB97M-V's.", "its_parts_kJ_per_mol": {"ωB97M-V electronic energy": 153.3, "spin–orbit shift": 0.0, "PBE0-D3(BJ) zero-point energy": -3.9, "heating to 298 K": -4.8}, "PBE0-D3(BJ)_entropy_at_298_K_J_per_mol_K": -143, "ωB97M-V_Gibbs_energy_at_1_bar_kJ_per_mol": {"298 K": 187, "500 K": 216, "700 K": 245}, "D3(BJ)_dispersion's_part_of_PBE0's_value_kJ_per_mol": -9.2}, "saddle_in_PBE0-D3(BJ)": {"imaginary_wavenumber_cm⁻¹": 1474, "breaking": [{"bond": "N–H", "length_Å": 1.245, "order": 0.46}, {"bond": "Si–H", "length_Å": 1.778, "order": 0.37}], "forming": [{"bond": "H–H", "length_Å": 1.102, "order": 0.32}, {"bond": "Si–N", "length_Å": 1.839, "order": 0.62}], "moving_hydrogen's_intrinsic_charge_e": 0.26, "centre's_intrinsic_charge_e": 1.03, "atoms_Å": "Si 0.000 0.000 0.000; H 0.951 0.231 -1.097; H 0.991 1.169 0.900; Cl 0.342 -1.320 1.536; Cl -1.413 -1.138 -1.107; N -1.111 1.412 0.389; H 0.040 1.708 0.763; H -1.660 1.800 -0.370; H -1.707 1.250 1.193"}}, "rates": {"method": "Transition-state theory for this one path, with no tunnelling or recrossing, for a free precursor molecule in 100 Pa of the co-reactant. It's capped where the step or its reverse would outrun the collisions of hard spheres 5 Å across. Where the two bind by over about 90 kJ/mol, most of the precursor can be held as their complex, and reacts more slowly than this. It's the forward rate alone, in the high-pressure limit, so a small molecule at a reactor's pressure can be far slower, and a surface far faster. The rates aren't checked against measurements, and an error of 10 kJ/mol changes one 8-fold at 300 °C. The methods share their entropies, whose error can be tenfold too, and isn't in the spread.", "200 °C": {"log10_of_the_rate_per_s": {"ωB97M-V": -13.4, "PBE0-D3(BJ)": -11.7, "r²SCAN-D4": -11.5, "ωB97M(2)": -14.2, "CCSD(T)": -14.6}, "spread_across_methods_in_powers_of_ten": 3.0, "in_ωB97M-V": {"set_by": "the saddle", "ΔH_kJ_per_mol": 145, "log10_of_the_prefactor_of_exp(−ΔH/RT)_per_s": 2.6}}, "300 °C": {"log10_of_the_rate_per_s": {"ωB97M-V": -10.6, "PBE0-D3(BJ)": -9.2, "r²SCAN-D4": -9.0, "ωB97M(2)": -11.2, "CCSD(T)": -11.5}, "spread_across_methods_in_powers_of_ten": 2.5, "in_ωB97M-V": {"set_by": "the saddle", "ΔH_kJ_per_mol": 146, "log10_of_the_prefactor_of_exp(−ΔH/RT)_per_s": 2.7}}, "400 °C": {"log10_of_the_rate_per_s": {"ωB97M-V": -8.5, "PBE0-D3(BJ)": -7.3, "r²SCAN-D4": -7.2, "ωB97M(2)": -9.1, "CCSD(T)": -9.3}, "spread_across_methods_in_powers_of_ten": 2.1, "in_ωB97M-V": {"set_by": "the saddle", "ΔH_kJ_per_mol": 146, "log10_of_the_prefactor_of_exp(−ΔH/RT)_per_s": 2.8}}}, "species": [{"species": "SiH2Cl2", "name": "dichlorosilane (DCS)", "formula": "H2Cl2Si", "spin": "singlet", "starts_relaxed": {"by the learned potential": 16, "by DFT, until clearly higher": 3}, "in_PBE0-D3(BJ)": {"bonds_to_the_centre": [{"ligand": "H", "count": 2, "distances_Å": {"Si–H": 1.474}, "bond_order": 0.9, "relaxed_force_constant_N_per_m": 296, "ligand's_intrinsic_charge_e": -0.12}, {"ligand": "Cl", "count": 2, "distances_Å": {"Si–Cl": 2.041}, "bond_order": 0.91, "relaxed_force_constant_N_per_m": 292, "ligand's_intrinsic_charge_e": -0.32}], "angles_degrees": {"Cl–Si–Cl": [110], "Cl–Si–H": [108, 109], "H–Si–H": [113]}, "centre's_charge_e": {"intrinsic": 0.88, "Bader": 2.83}, "dipole_moment_D": 1.18, "highest_filled_level_eV": -9.12, "orbital_gap_eV": 8.76, "zero_point_energy_kJ_per_mol": 53.5, "entropy_at_298_K_J_per_mol_K": 287, "strongest_harmonic_infrared_bands_[cm⁻¹,km/mol]": [[588, 163], [864, 216], [947, 95], [2267, 59], [2282, 73]], "atoms_Å": "Si 0.000 0.000 0.000; H 1.049 -0.837 -0.610; H 0.405 1.410 0.145; Cl -0.426 -0.746 1.852; Cl -1.660 -0.078 -1.185"}}, {"species": "NH3", "name": "ammonia", "formula": "H3N", "smiles": "N", "spin": "singlet"}, {"species": "SiHCl2(NH2)", "name": "aminodichlorosilane", "formula": "H3Cl2NSi", "spin": "singlet", "starts_relaxed": {"by the learned potential": 24, "by DFT, until clearly higher": 4}, "in_PBE0-D3(BJ)": {"bonds_to_the_centre": [{"ligand": "H", "count": 1, "distances_Å": {"Si–H": 1.471}, "bond_order": 0.88, "relaxed_force_constant_N_per_m": 300, "ligand's_intrinsic_charge_e": -0.14}, {"ligand": "Cl", "count": 1, "distances_Å": {"Si–Cl": 2.041}, "bond_order": 0.9, "relaxed_force_constant_N_per_m": 288, "ligand's_intrinsic_charge_e": -0.32}, {"ligand": "Cl", "count": 1, "distances_Å": {"Si–Cl": 2.056}, "bond_order": 0.85, "relaxed_force_constant_N_per_m": 268, "ligand's_intrinsic_charge_e": -0.35}, {"ligand": "NH2", "count": 1, "distances_Å": {"Si–N": 1.692}, "bond_order": 0.92, "relaxed_force_constant_N_per_m": 436, "ligand's_intrinsic_charge_e": -0.33}], "angles_degrees": {"Cl–Si–Cl": [107], "Cl–Si–H": [106, 111], "Cl–Si–N": [107, 115], "H–Si–N": [110]}, "centre's_charge_e": {"intrinsic": 1.14, "Bader": 2.96}, "dipole_moment_D": 2.27, "highest_filled_level_eV": -8.27, "orbital_gap_eV": 7.89, "zero_point_energy_kJ_per_mol": 100.9, "entropy_at_298_K_J_per_mol_K": 334, "strongest_harmonic_infrared_bands_[cm⁻¹,km/mol]": [[397, 145], [571, 176], [829, 119], [910, 186], [2289, 70]], "atoms_Å": "Si 0.000 0.000 0.000; H -0.470 -0.939 -1.029; Cl 0.266 1.865 -0.786; Cl -1.511 0.138 1.388; N 1.493 -0.505 0.615; H 2.076 0.136 1.128; H 1.613 -1.453 0.934"}}, {"species": "H2", "name": "hydrogen", "formula": "H2", "smiles": "[H][H]", "spin": "singlet"}], "run_times": ["search over shapes, conformers and spins, with the learned potential OrbMol-v2, 4 runs (2 to 7 atoms): 10 to 25 s each on 4 vCPUs (AMD EPYC).", "PBE0-D3(BJ) relaxations and vibrations, in the DFT code, 4 runs (2 to 7 atoms): 3 to 91 s each on 4 vCPUs (AMD EPYC).", "single points in four functionals, with PBE0's charges and bond orders, in the DFT code, 5 runs (2 to 9 atoms): 10 to 31 s each on 4 vCPUs (AMD EPYC).", "CCSD(T) in a triple-zeta basis, and MP2 in a quadruple-zeta one, in the DFT code, 3 runs (5 to 9 atoms): 6 to 16 s each on 8 vCPUs (AMD EPYC).", "CCSD(T) in a triple-zeta basis, and MP2 in a quadruple-zeta one, in the DFT code, 2 runs (2 to 4 atoms): 3 s each on 4 vCPUs (AMD EPYC).", "search for the saddle point, with the learned potential OrbMol-v2 (9 atoms): 95 s on 4 vCPUs (AMD EPYC).", "PBE0-D3(BJ) saddle search and vibrations, in the DFT code (9 atoms): 94 s on 4 vCPUs (AMD EPYC)."]}